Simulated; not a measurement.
{"formula": "Cs2Pu3Br8", "space_group": "C2/m", "property": "band gap", "method": {"name": "HSE06, without phonons or spin–orbit coupling", "program": "dft", "known_error": "We have no test on such magnets, and in our tests on four magnetic dioxides of actinides HSE06 missed the measured gap by 0.3 eV on average."}, "notes": ["The least direct gap is taken within one spin.", "HSE06's band edges were sought on its k-mesh, at points where the ground state's bands lie at or near their edges, and where its own levels pointed to a narrower gap. So a place that symmetry doesn't fix is usually taken from those bands, and is only rough.", "HSE06 with spin–orbit coupling isn't set up here for magnets.", "Spin–orbit coupling, which is left out, splits a partly filled f shell, and may change this gap markedly.", "Coordinates of k are in the reciprocal axes of the conventional cell.", "The remaining notes are on the crystal's structure and ground state.", "A partly filled 5f shell has several states in r²SCAN, and a calculation can end in one that is up to 0.1 eV per atom above the lowest, with another gap and another ranking of the magnetic orders. In our tests, r²SCAN's volumes for metals with moments on plutonium ran from 6% too small to 10% too large. In our tests, r²SCAN put plutonium's dihalides, Pu₂Cl₅ and Pu₂Br₅ 50 to 150 meV per atom below mixtures of the metal and the trihalide. That is doubtful, since a study of the phase diagram of Pu and PuCl₃ found no lower chloride (Los Alamos report LADC-5728).", "The ground state's moments on plutonium are the spins alone, without the orbital moments that spin–orbit coupling brings. The real moments on plutonium, and their order, may be quite different, and in many such metals they vanish.", "DFT can miss strong correlation in the 5f bands of plutonium, so the real states at the Fermi level may be quite different.", "Without a U, r²SCAN+rVV10 can turn an insulating oxide or halide with moments into a metal.", "r²SCAN+rVV10 can give a metal moments that are too large, or that the real one lacks, and can choose the wrong order."], "caution": "Some of these results are doubtful; see the notes after them.", "values": {"band_gap_eV": 0.4, "gap_type": "indirect", "valence_top_at": "near k = (0, 0.25, 0.5)", "conduction_bottom_at": "zone-boundary point k = (0, 0, 0.5)", "least_direct_gap_eV": 0.44, "least_direct_gap_at": "zone-boundary point k = (0, 0, 0.5)", "band_gap_with_spin_orbit_eV": null}, "structure": {"cell": {"a": 17.931, "b": 8.005, "c": 7.275, "beta": 103.72}, "sites": [["Cs", "4i", 0.2551, 0, 0.8141], ["Pu", "2a", 0, 0, 0], ["Pu", "4h", 0, 0.2263, 0.5], ["Br", "4i", 0.1168, 0, 0.3732], ["Br", "4i", 0.3976, 0, 0.568], ["Br", "8j", 0.0995, 0.2544, 0.8892]], "relaxed_in": "r²SCAN+rVV10", "starting_structure": "a calculated one from the Alexandria database"}, "ground_state": {"method": "r²SCAN+rVV10", "program": "dft", "energy_above_hull_meV_per_atom": 48, "band_gap_eV": 0.0, "band_gap_with_spin_orbit_eV": 0.0, "magnetic_order": "ferromagnetic", "kind_of_order_is_decided_in_this_method": false}, "notes_on_the_results": {"notes": ["At their nearest, the two edges' k-points lie 0.20 Å⁻¹ apart.", "Both edges belong to the majority spin.", "HSE06's state is the lower of two that were found with the d or f orbitals filled differently, by 1 meV per atom.", "The remaining notes are on the crystal's structure and ground state.", "The magnetic order is undecided, since the lowest states are too close to rank with confidence.", "Spin–orbit coupling takes the ground state's density of states at the Fermi level from 0.31 to 0.43 per eV per atom."]}, "run_times": {"this_property": ["HSE06 single point with band energies, 3 runs (13 atoms, 32 k-points, spin-polarised): from 14 min (bands at 5 k-points) to 22 min (bands at 7 k-points) on 32 vCPUs (Intel Xeon), summing to 55 min.", "PBEsol+U single point, 2 runs (13 atoms, 6 k-points, spin-polarised): 24 to 65 s each on 4 vCPUs (Intel Xeon).", "PBEsol+U search for the lowest filling of the orbitals (13 atoms, 6 k-points, spin-polarised, light settings): 89 s on 4 vCPUs (Intel Xeon).", "Together these used 29 vCPU-hours."]}}